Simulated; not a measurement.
{"formula": "MnNb3O6", "space_group": "C2/m", "property": "altermagnetism and spin splitting", "method": {"name": "r²SCAN+U (U = 1.7 eV on Mn)", "program": "dft", "known_error": "Its classing of a given order agreed with a second analysis for all 137 antiferromagnets in our tests, so it is as sure as the calculated order and structure."}, "notes": ["These values belong to the calculated collinear order, which may well not be the real one, and another order would have others.", "The remaining notes are on the crystal's structure and ground state.", "In our tests on oxides of divalent Mn or Ni, the gap in r²SCAN with a U was mostly too narrow, by up to 1.8 eV.", "r²SCAN+U can choose the wrong magnetic order, or give one to a crystal that really has none."], "values": {"is_altermagnet": false, "largest_spin_moment_within_a_sphere_μB": 4.32}, "structure": {"cell": {"a": 9.661, "b": 10.153, "c": 6.562, "beta": 132.7}, "sites": [["Mn", "4i", 0.0187, 0, 0.2667], ["Nb", "4i", 0.4994, 0, 0.1965], ["Nb", "8j", 0.2219, 0.276, 0.2205], ["O", "4g", 0, 0.1497, 0], ["O", "4h", 0, 0.1464, 0.5], ["O", "8j", 0.1922, 0.3639, 0.9158], ["O", "8j", 0.198, 0.3663, 0.4728]], "relaxed_in": "r²SCAN+U (U = 1.7 eV on Mn)", "starting_structure": "a measured one from the Crystallography Open Database"}, "ground_state": {"method": "r²SCAN+U", "program": "dft", "energy_above_hull_meV_per_atom": 21, "magnetic_order": "antiferromagnetic"}, "notes_on_the_results": {"notes": ["In the calculated order, spins are parallel out to 3.27 Å, and opposed in all of the Mn–Mn pairs at 3.32 Å. The real crystal's pattern can be another.", "It isn't an altermagnet, since a translation takes one spin's atoms to the other's, which makes the two spins' bands the same at every k-point. None of the orders that were searched is one.", "The remaining notes are on the crystal's structure and ground state.", "The crystal's relaxation began in space group Immm with 20 atoms in the primitive cell, and didn't keep that symmetry."]}}